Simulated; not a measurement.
{"formula": "NaAuGe", "space_group": "Imm2", "property": "relaxed structure and formation energy", "method": {"name": "r²SCAN", "program": "dft", "known_error": "On alloys and other crystals with few anions or none in our tests, it missed measured formation enthalpies by 0.05 eV per atom and volumes by 1.5% on average. Its competing phases and elements may have used one too. Put on one zero, their energies agreed within 0.13 meV per atom in nine of ten, but about one magnetic run in fifty ended in another state."}, "notes": ["A learned potential took the relaxation's first steps, and DFT finished it. No distortion of lower symmetry was looked for, except any that an order of spins or orbitals brings, so the crystal may be unstable against one.", "The values with spin–orbit coupling rest on a further run, with no atom moved. All the others leave it out.", "The hull is built from a list of measured and predicted phases of these elements, in the same method. Most of those were relaxed by a learned potential and then loosely by DFT, which in a few left the potential's cell as it was.", "In our tests the cohesive energies of 22 transition metals missed by 0.4 eV per atom on average, and a compound carries its elements' errors in proportion.", "The states at the Fermi level are averaged over about 0.1 eV.", "A label such as Na1 counts that element's sites, in the structure's order.", "The formation energy is relative to bcc Na, fcc Au and diamond Ge."], "caution": "Some of these results are doubtful; see the notes after them.", "structure": {"cell": {"a": 4.429, "b": 7.237, "c": 7.54}, "sites": [["Na", "2a", 0, 0, 0], ["Na", "2b", 0, 0.5, 0.1224], ["Au", "4d", 0, 0.2055, 0.4051], ["Ge", "4d", 0, 0.3239, 0.7286]], "relaxed_in": "r²SCAN", "before_relaxation": {"source": "a measured one from the Crystallography Open Database", "space_group": "Imm2", "cell": {"a": 4.422, "b": 7.238, "c": 7.531}, "sites": [["Na", "2a", 0, 0, 0], ["Na", "2b", 0, 0.5, 0.1288], ["Au", "4d", 0, 0.2028, 0.4087], ["Ge", "4d", 0, 0.3232, 0.7319]]}}, "values": {"formation_energy_eV_per_atom": -0.331, "energy_above_hull_meV_per_atom": 0, "cohesive_energy_eV_per_atom": 3.12, "band_gap_eV": 0.0, "states_at_fermi_level_per_eV_per_atom": 0.26, "unenhanced_sommerfeld_coefficient_mJ_per_K2_per_mol_of_atoms": 0.62, "density_g_per_cm3": 8.04, "volume_Å3_per_atom": 20.14, "magnetic_order": "none", "formation_energy_with_spin_orbit_eV_per_atom": -0.336, "band_gap_with_spin_orbit_eV": 0.0, "states_at_fermi_level_with_spin_orbit_per_eV_per_atom": 0.27, "dimensions_of_bonding": 3, "is_polar": true, "nearest_neighbours_Å": {"Ge–Ge": 2.55, "Au–Ge": 2.58, "Na–Au": 3.01, "Na–Ge": 3.08}, "neighbours": {"Na1": "6 Ge (4 at 3.08 and 2 at 3.11 Å), 6 Au (4 at 3.16 and 2 at 3.40 Å) and 4 Na (2 at 3.61 and 2 at 3.73 Å)", "Na2": "6 Au (2 at 3.01 and 4 at 3.13 Å), 6 Ge (2 at 3.23 and 4 at 3.32 Å) and 4 Na (2 at 3.61 and 2 at 3.73 Å)", "Au": "3 Ge (1 at 2.58 and 2 at 2.59 Å), 1 Au at 2.97 Å and 6 Na at 3.01 to 3.40 Å", "Ge": "1 Ge at 2.55 Å, 3 Au (1 at 2.58 and 2 at 2.59 Å) and 6 Na at 3.08 to 3.32 Å"}, "lowest_mixture_of_other_formulas": [{"formula": "Na2AuGe3", "space_group": "P6_3/mmc", "share_of_atoms": 0.667, "formation_energy_eV_per_atom": -0.236, "structure_is_by_analogy": true}, {"formula": "NaAu2", "space_group": "Fd-3m", "share_of_atoms": 0.333, "formation_energy_eV_per_atom": -0.386, "structure_is_from": "the Materials Project"}], "energy_above_that_mixture_meV_per_atom": -45}, "measured": ["Measured at an unlisted temperature: a = 4.422 Å, b = 7.238 Å and c = 7.531 Å (Zachwieja, Zeitschrift für anorganische und allgemeine Chemie, 1996; COD 1510167). The relaxed volume is 0.3% larger. In the measured cell, the relaxed fractional coordinates put every atom within 0.03 Å of its measured place.", "Measured: volume 20.09 Å³/atom (diffraction)."], "notes_on_the_results": {"notes": ["Learned potentials relaxed some other structures of this formula and put them higher, and DFT didn't calculate them, so one may still be lower. The nearest is in space group Pnma, and is estimated to lie about 50 meV per atom higher.", "The relaxed crystal is itself among the listed phases, one from the Materials Project, and the Materials Project or the COD lists a sample in its space group.", "No lower state came from starting with parallel spins."]}, "run_times": {"relaxation_and_ground_state": ["r²SCAN single point, 5 runs (6 atoms): from 6 s (75 k-points, spin-polarised) to 22 s (768 k-points) on 4 vCPUs (AMD EPYC), summing to 66 s.", "r²SCAN relaxation (6 atoms, 320 k-points, 6 steps): 24 s on 4 vCPUs (AMD EPYC).", "r²SCAN relaxation (6 atoms, 768 k-points, 5 steps): 11 s on 16 vCPUs (AMD EPYC).", "r²SCAN single point with band energies (6 atoms, 360 k-points, bands at 317 k-points): 14 s on 16 vCPUs (AMD EPYC).", "r²SCAN single point with density of states (6 atoms, 192 k-points, 1,536-point k-mesh for the density of states): 29 s on 4 vCPUs (AMD EPYC).", "r²SCAN+SOC single point with density of states (6 atoms, 192 k-points, 1,536-point k-mesh for the density of states): 24 s on 16 vCPUs (AMD EPYC).", "Together these used 21 vCPU-minutes."]}}